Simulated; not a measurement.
{"formula": "Sr5P2", "space_group": "C2/c", "property": "relaxed structure and formation energy", "method": {"name": "r²SCAN+rVV10", "program": "dft", "known_error": "On compounds with a large volume per atom in our tests, it missed measured formation enthalpies by 0.06 eV per atom and volumes by 1.7% on average. Its competing phases and elements may have used any of our builds. Put on one zero, their energies agreed within 0.13 meV per atom in nine of ten, but about one magnetic run in fifty ended in another state."}, "notes": ["A learned potential took the relaxation's first steps, and DFT finished it. No distortion of lower symmetry was looked for, except any that an order of spins or orbitals brings, so the crystal may be unstable against one.", "A label such as Sr1 counts that element's sites, in the structure's order.", "The formation energy is relative to fcc Sr (ferromagnetic in r²SCAN+rVV10, unlike the real metal; the moments lower that metal by about 8 meV per Sr atom) and black P (measured enthalpies usually start from red P or else from white P, which lies higher).", "Our list of phases has no other structure of this formula, so none was compared."], "caution": "Some of these results are doubtful; see the notes after them.", "values": {"formation_energy_eV_per_atom": -0.863, "energy_above_hull_meV_per_atom": 64, "cohesive_energy_eV_per_atom": 3.26, "band_gap_eV": 0.0, "states_at_fermi_level_per_eV_per_atom": 0.011, "unenhanced_sommerfeld_coefficient_mJ_per_K2_per_mol_of_atoms": 0.03, "density_g_per_cm3": 3.38, "volume_Å3_per_atom": 35.13, "magnetic_order": "ferrimagnetic", "kind_of_order_is_decided_in_this_method": true, "net_moment_μB_per_formula_unit": 0.0, "dimensions_of_bonding": 3, "is_polar": false, "nearest_neighbours_Å": {"Sr–P": 3.07}, "neighbours": {"Sr1": "4 P (2 at 3.07 and 2 at 3.22 Å) [SrP₄, with angles of 96, 101 and 152°]", "Sr2": "3 P (1 at 3.10, 1 at 3.17 and 1 at 3.75 Å, the nearest two 145° apart) and 3 Sr (1 at 3.76, 1 at 3.87 and 1 at 3.93 Å)", "Sr3": "3 P (1 at 3.09, 1 at 3.12 and 1 at 3.51 Å, the nearest two 103° apart) [SrP₃, flat, with angles of 103, 108 and 149°]", "P": "8 Sr at 3.07 to 3.75 Å"}, "shortest_distances_of_other_pairs_Å": {"Sr–Sr": 3.67}, "lowest_mixture_of_other_formulas": [{"formula": "Sr5P3", "space_group": "P6_3/mcm", "share_of_atoms": 0.762, "formation_energy_eV_per_atom": -1.217, "structure_is_by_analogy": true}, {"formula": "Sr", "share_of_atoms": 0.238}], "energy_above_that_mixture_meV_per_atom": 64}, "structure": {"cell": {"a": 17.216, "b": 7.147, "c": 8.043, "beta": 96.35}, "sites": [["Sr", "4e", 0, 0.0814, 0.25], ["Sr", "8f", 0.0906, 0.4101, 0.9156], ["Sr", "8f", 0.2143, 0.0728, 0.3239], ["P", "8f", 0.1073, 0.191, 0.5891]], "relaxed_in": "r²SCAN+rVV10", "before_relaxation": {"source": "a calculated one from the Alexandria database", "space_group": "C2/c", "cell": {"a": 17.73, "b": 7.203, "c": 8.023, "beta": 95.86}, "sites": [["Sr", "4e", 0, 0.0754, 0.25], ["Sr", "8f", 0.0936, 0.4178, 0.9099], ["Sr", "8f", 0.2095, 0.0677, 0.3195], ["P", "8f", 0.1058, 0.1926, 0.5846]]}}, "notes_on_the_results": {"notes": ["The hull is built from a list of measured and predicted phases of these elements, in the same method. Most of those were relaxed by a learned potential and then loosely by DFT, which in a few left the potential's cell as it was. Unlike the crystal, the competing phases and elements weren't searched for opposed orders of spins that no one atom holds, which could lower some of them.", "The states at the Fermi level are averaged over about 0.1 eV. The mesh of k-points doesn't resolve so few, so they and the Sommerfeld coefficient are only rough.", "Through its 4 P, Sr1 shares edges with 6 Sr, and corners with 16 Sr (Sr–P–Sr 70 to 141°). Through its 3 P, Sr2 shares edges with 3 Sr, and corners with 15 Sr (Sr–P–Sr 70 to 147°). Through its 3 P, Sr3 shares edges with 2 Sr, and corners with 17 Sr (Sr–P–Sr 72 to 147°).", "The strongest bonds, judged by their lengths, form a three-dimensional network, which would be layers without the Sr–P bonds of 3.51 Å or more.", "Each spin is spread over several atoms or lies between them. The spin density's absolute value adds up to 2.17 μB per formula unit, and the moments within atomic spheres, without their signs, to 0.14. The state that counts as parallel spins has a net moment of 1.94 μB per formula unit, though part of that state's own spin density is opposed, so that its absolute value adds up to 2.58. DFT often gives a metal weak moments that the real one lacks, so this one's may not be real.", "Any gap is under 0.05 eV, as the valence and conduction bands touch or nearly do. They are at most 0.03 eV apart.", "Its bands, in r²SCAN+rVV10, touch or overlap only slightly, and that functional can close a real gap."]}, "run_times": {"relaxation_and_ground_state": ["The learned potential PET-MAD, first guess at the structure, which DFT may not use (14 atoms): 10 s on 4 vCPUs (Intel Xeon).", "r²SCAN+rVV10 single point, 10 runs: from 8 s (14 atoms, 72 k-points, light settings) to 66 s (14 atoms, 72 k-points, spin-polarised, light settings) on 16 vCPUs, summing to 4.3 min.", "r²SCAN+rVV10 relaxation, 4 runs (14 atoms): from 15 s (192 k-points, 2 steps) to 43 s (100 k-points, spin-polarised, 6 steps) on 16 vCPUs (AMD EPYC), summing to 1.9 min.", "r²SCAN+rVV10 single point, 21 runs (spin-polarised): from 23 s (14 atoms, 36 k-points, light settings) to 5.3 min (14 atoms, 192 k-points) on 4 vCPUs (Intel Xeon), summing to 41 min.", "r²SCAN+rVV10 relaxation, 2 runs (14 atoms, spin-polarised): 41 s (100 k-points, 6 steps) and 55 s (192 k-points, 2 steps) on 16 vCPUs (Intel Xeon).", "r²SCAN+rVV10 single point with band energies, 2 runs (14 atoms, 192 k-points, spin-polarised): 31 s (bands at 47 k-points) and 2.2 min (bands at 159 k-points) on 16 vCPUs.", "r²SCAN+rVV10 single point with band energies, 2 runs (14 atoms, 192 k-points, spin-polarised): 3.9 min (bands at 15 k-points) and 5.8 min (bands at 5 k-points) on 4 vCPUs (Intel Xeon).", "Together these used 6.2 vCPU-hours."]}}